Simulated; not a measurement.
{"formula": "BaY4Ag5", "space_group": "P4/mmm", "property": "plasma frequency and Fermi velocity", "method": {"name": "r²SCAN", "program": "The DFT code and BoltzTraP2 26.3.1", "known_error": "In our tests on 28 metals, its plasma frequencies missed the measured ones by 13% in the median and were mostly too high, most of all in the magnets Fe and FeSn, at 1.7 and 2.6 times the measured."}, "notes": ["BoltzTraP2 interpolated the bands from 1368 irreducible k-points. The sums over the Fermi surface are at 300 K, without spin–orbit coupling. The plasma frequency is Drude's, unscreened. All electrons are taken to have one mean free path λ, which isn't calculated. Correlations that make electrons heavier are left out."], "values": {"plasma_frequency_eV": 4.03, "rms_fermi_velocity_1e5_m_per_s": 4.7, "resistivity_times_mean_free_path_1e-16_ohm_m2": 15.1, "lowest_plasma_frequency_eV": 2.65, "highest_plasma_frequency_eV": 4.56, "resistivity_times_mean_free_path_along_best_axis_1e-16_ohm_m2": 12.2, "resistivity_times_mean_free_path_along_worst_axis_1e-16_ohm_m2": 28.8}, "structure": {"cell": {"a": 3.687, "c": 18.708}, "sites": [["Ba", "1a", 0, 0, 0], ["Y", "2g", 0, 0, 0.2135], ["Y", "2g", 0, 0, 0.405], ["Ag", "1d", 0.5, 0.5, 0.5], ["Ag", "2h", 0.5, 0.5, 0.1286], ["Ag", "2h", 0.5, 0.5, 0.3087]], "relaxed_in": "r²SCAN", "starting_structure": "a calculated one from the Alexandria database"}, "ground_state": {"method": "r²SCAN", "program": "dft", "energy_above_hull_meV_per_atom": 28, "magnetic_order": "none"}, "notes_on_the_results": {"notes": ["The plasma frequency is 4.56 eV in the ab plane and 2.65 along c, with a root mean square of 4.03. On their own k-mesh, these sums have 0.72 states per eV and atom at the Fermi level.", "The resistivity times λ is 12.2 × 10⁻¹⁶ Ω m² in the ab plane and 28.8 along c, with a harmonic mean of 15.1."]}, "run_times": {"this_property": ["r²SCAN single point with band energies (10 atoms, 256 k-points, bands at 45 k-points): 31 s on 4 vCPUs (AMD EPYC).", "r²SCAN single point with band energies, 9 runs (10 atoms, 256 k-points): from 13 s (bands at 102 k-points) to 25 s (bands at 684 k-points) on 16 vCPUs (AMD EPYC), summing to 3.0 min.", "BoltzTraP2, band interpolation and Boltzmann transport, 5 runs (10 atoms, 9 bands): from 4 s (45 irreducible k-points) to 19 s (1,368 irreducible k-points) on 4 vCPUs (AMD EPYC), summing to 38 s.", "Together these used 52 vCPU-minutes."]}}